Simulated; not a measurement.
{"formula": "W7MoSe16", "space_group": "P-6m2", "property": "point defect", "of": {"defect": "Se vacancy", "site": ["Se", "6n", 0.5001, 0.4999, 0.3734]}, "method": {"name": "DD-RSH-CAM supercell at one k-point, with the atoms held where r²SCAN+rVV10 left them after a search in PBEsol, and corrected for its size", "program": "VASP 6.6.1, with our DFT code for the band gap and the permittivities, and pydefect 0.10.1 for the correction", "known_error": "Seven anion vacancies' levels were 0.2 eV from measured ones on average."}, "caution": "Some of these results are doubtful; see the notes after them.", "values": {"host_band_gap_eV": 1.47, "stable_charges": [0, -1], "transition_levels": [{"charges": "0/-1", "above_valence_band_eV": 1.0, "below_conduction_band_eV": 0.47}]}, "structure": {"cell": {"a": 6.602, "c": 13.143}, "sites": [["W", "1a", 0, 0, 0], ["W", "3j", 0.5, 0.5, 0], ["W", "3k", 0.8327, 0.1673, 0.5], ["Mo", "1d", "1/3", "2/3", 0.5], ["Se", "2g", 0, 0, 0.3737], ["Se", "2h", "1/3", "2/3", 0.1267], ["Se", "6n", 0.5001, 0.4999, 0.3734], ["Se", "6n", 0.8333, 0.1667, 0.1267]], "relaxed_in": "r²SCAN+rVV10", "starting_structure": "an ordered model of a disordered alloy, made by putting other elements into a structure from the Materials Project or the Crystallography Open Database and relaxing it with the learned potential PET-OMat"}, "ground_state": {"method": "r²SCAN+rVV10", "program": "our DFT code", "energy_above_hull_meV_per_atom": 0, "magnetic_order": "none"}, "notes_on_the_results": {"notes": ["Charges from +2 to −2 were calculated, in a supercell of 72 atoms whose images lie 11.4 Å apart. There, at one mean-value k-point, away from Γ, VASP relaxed eleven defect structures with PBEsol, and then, with r²SCAN+rVV10, the best at each charge that the defect held. A relaxation stops, often at its first step in the second functional, once it is predicted to gain under 4 meV more in the first or 8 meV in the second, and that gain is counted. One that runs out of steps may have up to 50 meV left. The size correction (after Kumagai and Oba) uses a static permittivity of 6.4 to 14.8 by axis. Of three sites it is on the one that is lowest at a charge of +2, by 0.05 and 0.05 eV in PBEsol. Its other charges were started only there, and on another site its levels may differ. Of the four sites that Se has, only three were calculated.", "VASP then ran DD-RSH-CAM on three of the defect's structures and on the perfect cell, with the atoms held. Those are the states that were stable in r²SCAN or might become so, and the hybrid hasn't tested any other charge. The valence-band top is the perfect cell's highest level, moved by r²SCAN's step from its k-point to the true top, and the gap of 1.5 eV is DD-RSH-CAM's by our DFT code. These values leave out spin–orbit coupling, which narrows the ground state's gap by 0.07 eV. DD-RSH-CAM's share of exact exchange falls from 100% at short range to 8% at long range, which is the inverse of the crystal's electronic permittivity, and is half way between at 0.4 Å. Where a band edge is made of d levels whose shell isn't full, DD-RSH-CAM's gap can be far too wide: by 1 to 3 eV in the monoxides from MnO to NiO (Liu et al., 2020, J. Phys.: Condens. Matter 32, 015502). In our tests it is 0.7 eV too wide in TiO₂, whose shell is empty, and in LiCoO₂, whose cobalt has no moment, it is 6.5 eV where HSE06 gives 4.2.", "As the Fermi level rises through the gap, the defect's charge goes from 0 to −1. (0/−1) lies 1.00 eV above the valence-band top and 0.47 eV below the conduction-band bottom. No positive state was found to be stable in the gap.", "Counting from the valence-band top, the study from r²SCAN+rVV10's energies, in HSE06's gap of 1.5 eV, has (0/−1) at 1.02 eV. That puts (0/−1) 0.46 eV below HSE06's conduction-band bottom.", "At a charge of 0, its 2 nearest W (at first 2.53 Å away) move about 0.05 Å inwards, and its nearest Mo (at first 2.53 Å away) moves about 0.05 Å inwards. At a charge of −1, with one unpaired electron and 60% of the atoms' spin on one Mo, its 2 nearest W (at first 2.53 Å away) move about 0.05 Å inwards, and its nearest Mo (at first 2.53 Å away) moves about 0.05 Å outwards.", "The remaining notes are on the crystal's structure and ground state.", "At its size, the gap in r²SCAN+rVV10 is typically 20 to 40% too narrow, by our tests, and can be under half the real one."]}, "run_times": {"this_property": ["Our DFT code, r²SCAN DFPT permittivity and Born charges with their ground state (24 atoms, 75 k-points, further k-points of its own for the field's response): 4.0 min on 4 vCPUs (AMD EPYC 9R45).", "Our DFT code, RPA@r²SCAN dielectric matrix at one q-point with its ground state (24 atoms, 4 k-points, 2,069 empty bands, 150 eV screening cutoff): 87 s on 16 vCPUs (AMD EPYC).", "Our DFT code, DD-RSH-CAM single point (24 atoms, 32 k-points): 3.7 min on 16 vCPUs (AMD EPYC).", "Our DFT code, DD-RSH-CAM's screened stand-in single point with band energies (24 atoms, 32 k-points, bands at 3 k-points): 3.0 min on 32 vCPUs (AMD EPYC).", "Our DFT code, r²SCAN single point, 2 runs (24 atoms): 18 s (32 k-points) and 41 s (108 k-points) on 4 vCPUs (AMD EPYC 9R45).", "Our DFT code, r²SCAN single point with band energies (24 atoms, 32 k-points, bands at 40 k-points): 27 s on 16 vCPUs (AMD EPYC).", "Our DFT code, r²SCAN single point with band energies, 3 runs (24 atoms): from 33 s (32 k-points, bands at 8 k-points) to 36 s (75 k-points, bands at 4 k-points) on 4 vCPUs (AMD EPYC), summing to 1.7 min.", "Our DFT code, HSE06 single point with band energies (24 atoms, 32 k-points, bands at 2 k-points): 2.4 min on 32 vCPUs (AMD EPYC).", "Our DFT code, r²SCAN DFPT Γ-point phonons, permittivity and Born charges with their ground state (24 atoms, 75 k-points, further k-points of its own for the field's response): 4.9 min on 16 vCPUs (AMD EPYC).", "pydefect, finite-size charge corrections, 13 runs: 2 to 3 s each on 4 vCPUs, summing to 28 s.", "Its runs, timed or not, include those on the perfect crystal, and the semilocal search for the defect's structures."]}}